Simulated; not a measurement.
{"formula": "Pd6PtAu", "space_group": "C2/m", "property": "relaxed structure and formation energy", "method": {"name": "r²SCAN", "program": "dft", "known_error": "On alloys and other crystals with few anions or none in our tests, it missed measured formation enthalpies by 0.05 eV per atom and volumes by 1.5% on average. Its competing phases and elements may have used any of our builds. Put on one zero, their energies agreed within 0.13 meV per atom in nine of ten, but about one magnetic run in fifty ended in another state."}, "notes": ["A learned potential took the relaxation's first steps, and DFT finished it. No distortion of lower symmetry was looked for, except any that an order of spins or orbitals brings, so the crystal may be unstable against one.", "The values with spin–orbit coupling rest on a further run, with no atom moved and the spins started along c. All the others leave it out.", "The hull is built from a list of measured and predicted phases of these elements, in the same method. Most of those were relaxed by a learned potential and then loosely by DFT, which in a few left the potential's cell as it was.", "In our tests the cohesive energies of 22 transition metals missed by 0.4 eV per atom on average, and a compound carries its elements' errors in proportion.", "The states at the Fermi level are averaged over about 0.1 eV.", "A label such as Pd1 counts that element's sites, in the structure's order.", "The formation energy is relative to fcc Pd (ferromagnetic in r²SCAN, unlike the real metal; the moments lower that metal by about 10 meV per Pd atom), fcc Pt and fcc Au.", "The magnetic orders were compared without spin–orbit coupling, which is strong on Pt, and can change which is lowest."], "caution": "Some of these results are doubtful; see the notes after them.", "structure": {"cell": {"a": 8.822, "b": 3.936, "c": 7.873, "beta": 116.42}, "sites": [["Pd", "4i", 0.249, 0, 0.3723], ["Pd", "4i", 0.2494, 0, 0.8772], ["Pd", "4i", 0.4984, 0, 0.7546], ["Pt", "2a", 0, 0, 0], ["Au", "2c", 0, 0, 0.5]], "relaxed_in": "r²SCAN", "before_relaxation": {"source": "a calculated one from the Alexandria database", "space_group": "C2/m", "cell": {"a": 8.893, "b": 3.976, "c": 7.958, "beta": 116.73}, "sites": [["Pd", "4i", 0.2482, 0, 0.3723], ["Pd", "4i", 0.2511, 0, 0.8775], ["Pd", "4i", 0.4998, 0, 0.7539], ["Pt", "2a", 0, 0, 0], ["Au", "2c", 0, 0, 0.5]]}}, "values": {"formation_energy_eV_per_atom": -0.034, "energy_above_hull_meV_per_atom": 8, "cohesive_energy_eV_per_atom": 4.25, "band_gap_eV": 0.0, "states_at_fermi_level_per_eV_per_atom": 1.25, "unenhanced_sommerfeld_coefficient_mJ_per_K2_per_mol_of_atoms": 2.94, "density_g_per_cm3": 13.98, "volume_Å3_per_atom": 15.3, "magnetic_order": "ferromagnetic", "kind_of_order_is_decided_in_this_method": true, "net_moment_μB_per_formula_unit": 2.59, "formation_energy_with_spin_orbit_eV_per_atom": -0.042, "band_gap_with_spin_orbit_eV": 0.0, "states_at_fermi_level_with_spin_orbit_per_eV_per_atom": 1.46, "dimensions_of_bonding": 3, "is_polar": false, "nearest_neighbours_Å": {"Pd–Pt": 2.75, "Pd–Pd": 2.76, "Pd–Au": 2.79}, "neighbours": {"Pd1": "1 Pt at 2.77 Å, 8 Pd at 2.77 to 2.83 Å and 3 Au at 2.79 Å [cuboctahedron]", "Pd2": "8 Pd at 2.76 to 2.79 Å, 3 Pt (1 at 2.77 and 2 at 2.79 Å) and 1 Au at 2.80 Å [cuboctahedron]", "Pd3": "2 Pt at 2.75 Å, 8 Pd at 2.76 to 2.83 Å and 2 Au at 2.81 Å [cuboctahedron]", "Pt": "12 Pd (4 at 2.75, 4 at 2.77 and 4 at 2.79 Å) [cuboctahedron]", "Au": "12 Pd (6 at 2.79, 2 at 2.80 and 4 at 2.81 Å) [cuboctahedron]"}, "shortest_distances_of_other_pairs_Å": {"Pt–Pt": 3.94, "Au–Au": 3.94, "Pt–Au": 3.94}, "lowest_mixture_of_other_formulas": [{"formula": "Pd7Pt", "space_group": "Fm-3m", "share_of_atoms": 0.5, "formation_energy_eV_per_atom": -0.015, "structure_is_from": "Alexandria"}, {"formula": "PdAu", "space_group": "I4_1/amd", "share_of_atoms": 0.25, "formation_energy_eV_per_atom": -0.111, "structure_is_from": "our own calculations"}, {"formula": "Pd3Pt", "space_group": "Cmmm", "share_of_atoms": 0.25, "formation_energy_eV_per_atom": -0.026, "structure_is_by_analogy": true}], "energy_above_that_mixture_meV_per_atom": 8}, "notes_on_the_results": {"notes": ["Another structure of this formula, one from Alexandria in space group P4/mmm, lies 1 meV per atom below the crystal, which counts as a tie, and has nearly the same volume.", "DFT often gives a metal weak moments that the real one lacks, so this one's may not be real.", "Spin–orbit coupling's change in the states at the Fermi level is so large that it may come from a sharp peak in the density of states, and is then unreliable.", "Spin–orbit coupling takes its largest spin moment from 0.53 to 0.32 μB."]}, "run_times": {"relaxation_and_ground_state": ["The learned potential PET-MAD, first guess at the structure, which DFT may not use (8 atoms): 13 s on 4 vCPUs (Intel Xeon).", "r²SCAN single point, 2 runs (8 atoms): 10 s (81 k-points, spin-polarised) and 13 s (400 k-points, light settings) on 4 vCPUs (AMD EPYC).", "r²SCAN single point, 11 runs (8 atoms): from 9 s to 23 s (both of those: 400 k-points, spin-polarised, light settings) on 16 vCPUs (AMD EPYC), summing to 2.5 min.", "r²SCAN relaxation, 2 runs (8 atoms, 375 k-points, 5 steps): 12 s and 18 s (spin-polarised) on 16 vCPUs (AMD EPYC).", "r²SCAN single point with band energies (8 atoms, 800 k-points, bands at 546 k-points, spin-polarised): 51 s on 16 vCPUs (AMD EPYC).", "r²SCAN single point with density of states (8 atoms, 192 k-points, 1,536-point k-mesh for the density of states, spin-polarised): 24 s on 16 vCPUs (AMD EPYC).", "r²SCAN+SOC single point with density of states (8 atoms, 192 k-points, 1,536-point k-mesh for the density of states): 56 s on 16 vCPUs (AMD EPYC).", "Together these used 85 vCPU-minutes."]}}